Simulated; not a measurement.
{"formula": "Na6WO6", "space_group": "R-3", "property": "lattice thermal conductivity", "of": {"temperature_K": 600}, "method": {"name": "the phonons' Boltzmann equation with three-phonon, four-phonon and isotope scattering, and wave-like tunnelling between branches, on forces from r²SCAN", "program": "The DFT code, phono3py 4.13 and FourPhonon 1.3, with our own scripts for the force constants", "known_error": "In our test of r²SCAN near 300 K on 7 crystals with such strongly damped phonons, it was typically a factor of 1.4 from the measured value, and mostly too low."}, "notes": ["The crystal is taken as perfectly ordered, and any mixing of its elements on one kind of site, as in a solid solution, would usually lower the conductivity, and greatly if their masses differ widely.", "The conductivity is a mean over directions, for the perfect lattice as it is at 0 K, whether or not that survives to this temperature.", "The force constants were fitted to the forces in 108 randomly displaced supercells, with Born charges found by perturbation theory with r²SCAN.", "The strongest bonds set the cubic forces' share, which says little of a loosely held atom.", "The carriers' medians are weighted by the heat that each mode carries, and that of the free path needn't be the product of the other two. These medians follow whichever modes still carry the heat, so more scattering can raise them.", "Branches are counted from the lowest at each wavevector.", "The phonons' mesh has 525 wavevectors, and a listed mode's share of the heat is that of all its equivalent wavevectors together. The modes nearest Γ also stand for the longer waves that the mesh misses, so their shares, and those of the lowest frequencies, depend on the mesh.", "Tunnelling between branches is in the conductivity, and is left out of the shares of the heat and of the medians.", "Wavevectors q are in the reciprocal axes of the conventional cell.", "The values leave out spin–orbit coupling.", "The remaining notes are on the crystal's structure and ground state.", "In a wide-gap oxide of Ti, V, Nb, Ta, Mo or W, the gap in r²SCAN is typically 0 to 15% below the measured edge of absorption, by our tests."], "caution": "Some of these results are doubtful; see the notes after them.", "values": {"conductivity_W_per_m_K": 1.9, "conductivity_by_axis_W_per_m_K": {"a": 2.1, "b": 2.1, "c": 1.6}, "isotopically_pure_conductivity_W_per_m_K": 1.9, "conductivity_in_100_nm_grains_W_per_m_K": 1.7, "conductivity_by_axis_within_one_100_nm_grain_W_per_m_K": {"a": 1.9, "b": 1.9, "c": 1.4}, "frequency_below_which_heat_is_carried_in_100_nm_grains_cm-1": {"50%": 72, "90%": 257}, "percent_of_heat_by_the_lowest_three_branches_in_100_nm_grains": 80, "lattice_thermal_diffusivity_mm2_per_s": 0.63, "isochoric_heat_capacity_MJ_per_m3_K": 3.06, "heat_carriers": {"median_free_path_nm": 7.5, "median_speed_km_per_s": 3.0, "median_lifetime_ps": 2.4, "percent_of_heat_capacity_that_carries_half_the_heat": 1.0}, "frequency_below_which_heat_is_carried_cm-1": {"50%": 65, "90%": 237}, "percent_of_heat_by_frequency_cm-1": {"0 to 50": 32, "50 to 100": 46, "100 to 150": 6, "150 to 200": 3, "200 to 250": 4, "250 to 300": 2, "300 to 350": 1, "350 to 400": 0, "400 to 450": 1, "over 450": 5}, "percent_of_heat_by_branch": {"1": 27, "2": 32, "3": 24, "4": 1, "5": 0, "6": 1, "7 to 39": 16}, "modes_that_carry_the_most_heat": [{"branch": 3, "at": "q = (1/5, 0, 0)", "equivalent_wavevectors": 6, "frequency_cm-1": 46, "speed_km_per_s": 5.2, "lifetime_ps": 5.5, "percent_of_heat": 5.8}, {"branch": 2, "at": "q = (1/5, 0, 0)", "equivalent_wavevectors": 6, "frequency_cm-1": 31, "speed_km_per_s": 3.9, "lifetime_ps": 9.3, "percent_of_heat": 5.5}, {"branch": 1, "at": "q = (0, 1/5, 1/7)", "equivalent_wavevectors": 6, "frequency_cm-1": 28, "speed_km_per_s": 3.3, "lifetime_ps": 14, "percent_of_heat": 4.8}, {"branch": 3, "at": "q = (1/5, 0, 1/7)", "equivalent_wavevectors": 6, "frequency_cm-1": 60, "speed_km_per_s": 5.1, "lifetime_ps": 3.4, "percent_of_heat": 2.8}, {"branch": 2, "at": "q = (0, 1/5, 1/7)", "equivalent_wavevectors": 6, "frequency_cm-1": 39, "speed_km_per_s": 3.7, "lifetime_ps": 5.8, "percent_of_heat": 2.6}, {"branch": 3, "at": "q = (0, 0, 1/7)", "equivalent_wavevectors": 2, "frequency_cm-1": 23, "speed_km_per_s": 3.5, "lifetime_ps": 15, "percent_of_heat": 1.8}, {"branch": 1, "at": "q = (1/5, 0, 0)", "equivalent_wavevectors": 6, "frequency_cm-1": 26, "speed_km_per_s": 3.3, "lifetime_ps": 3.9, "percent_of_heat": 1.7}, {"branch": 2, "at": "q = (2/5, −1/5, 1/7)", "equivalent_wavevectors": 6, "frequency_cm-1": 56, "speed_km_per_s": 3.3, "lifetime_ps": 5.8, "percent_of_heat": 1.6}], "heat_capacity_weighted_anharmonic_linewidth_percent_of_frequency": 6.6, "cubic_forces_at_classical_thermal_displacements_percent_of_harmonic": 28, "four_phonon_percent_of_heat_carrying_phonons_scattering": 14, "tunnelling_percent_of_conductivity": 27}, "structure": {"cell": {"a": 8.847, "c": 7.362}, "sites": [["Na", "18f", 0.046, 0.2613, 0.6696], ["W", "3a", 0, 0, 0], ["O", "18f", 0.045, 0.1975, 0.154]], "relaxed_in": "r²SCAN", "starting_structure": "a calculated one, made by putting other elements into a structure from the Materials Project or the Crystallography Open Database and relaxing it with the learned potential PET-OMat"}, "ground_state": {"method": "r²SCAN", "program": "dft", "energy_above_hull_meV_per_atom": 5, "magnetic_order": "none"}, "notes_on_the_results": {"notes": ["The conductivity would be 13% higher without four-phonon scattering, and unchanged in the relaxation-time approximation.", "Our own correction for the longest sound waves, which phono3py's mesh samples poorly, gives 10% of the conductivity.", "The grains' walls are taken to scatter every phonon. The conductivity in grains includes 0.51 W/(m K) of tunnelling, which was calculated again with the walls' scattering added to the modes' widths. The values by axis within one grain include tunnelling.", "Tunnelling isn't calculated again for the mean values without four-phonon scattering and with one isotope of each element, but is held at 0.51 W/(m K).", "By the fitted force constants, the lowest optical mode at Γ is 142 cm⁻¹, moving the atoms mostly perpendicular to c, with 86% of its kinetic energy on Na and 12% on W; and the lowest mode of the waves that double the cell, at q = (1/2, 0, 1/2), is 54 cm⁻¹, with 52% of its kinetic energy on W, 26% on Na and 22% on O. A mode can be low because its atoms are heavy, so these shares needn't show which atom is held most loosely.", "At 600 K its phonons are strongly damped. Heat then also shifts their frequencies, which is left out, and can change the value by a third or more.", "A separate calculation of its harmonic spectrum, by frozen waves, found no imaginary mode at its own wavevectors."]}, "run_times": {"this_property": ["Drawing of randomly displaced supercells: 2 s on 4 vCPUs (AMD EPYC).", "r²SCAN single point, 46 runs: from 10 s (39 atoms, 2×2×2 k-mesh) to 31 s (52 atoms, 6 k-points) on 4 vCPUs (Intel Xeon), summing to 14 min.", "r²SCAN single point, 66 runs: from 7 s (65 atoms, 6 k-points) to 22 s (65 atoms, 2×2×2 k-mesh) on 16 vCPUs, summing to 14 min.", "r²SCAN DFPT permittivity and Born charges with their ground state (13 atoms, 4×4×4 k-mesh, further k-points of its own for the field's response): 13 s on 16 vCPUs (Intel Xeon).", "phono3py and FourPhonon, phonon Boltzmann transport with three-phonon scattering and randomly sampled four-phonon processes, after a fit of force constants to given forces (13 atoms, 525 three-phonon q-points): 3.4 min on 16 vCPUs (Intel Xeon).", "Together these used 5.7 vCPU-hours."]}}